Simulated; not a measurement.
{"series": "Wet etching by H₃PO₄, with 3 further water molecules: InCl₂(H₂O) bound to an element of group V", "what_changes": "the group that leaves", "about": "These values are gathered from the members' own records, and the series may have further members that aren't given here. A pair of members is compared in the methods that have both. The methods disagree on it if two put it in opposite orders, each by more than any stated margin, and it's otherwise too close to tell if one is within that margin. Signs are counted likewise. A percentage is null where the mean size is within the margin. Agreement between methods doesn't show that they're right.", "quantities": [{"quantity": "the free-energy barrier at 25 °C, in kJ/mol, as the largest rise from the separate reactants, their complex or an intermediate", "methods_and_checks": ["Each cluster is a free molecule, whose name gives the bond that breaks after a dash, or as atoms 1 and 2 of its SMILES, and one step's rate isn't a film's etch rate. The functionals' values are def2-TZVPD single points by PySCF 2.15.1, in SMD water unless another continuum is named, on B3LYP-D4's structures, which a learned potential proposed, and with B3LYP-D4's vibrations. Any CCSD(T) is Psi4 1.11's DLPNO, with MP2's correction to the basis limit and ωB97M-V's solvation. The separate reactants are the cluster alone, and the etchant with its waters, each at 1 mol/L but for water, which is pure. Every method's barrier is along the path whose top is the lowest found by ωB97M-V, though it may start from a minimum beside that path, and every method's highest free energy is on that same path, which needn't be the lowest by the other methods. These calculations missed their check against measurements. ωB97M-V's barriers are 13 kJ/mol (17%) off on average for molecules in water, and order 49 of 53 clearly different pairs rightly, but its differences are about as far off as the measured ones are large. Against films' etch rates it's 27 kJ/mol (30%) off for Si, Ge and their compounds, and 44 (54%) too low for metals' oxides. It orders only 24 of 35 clear pairs of films rightly, and wrongly makes nitride faster than silica in dilute HF, and Ge slower than Si in H₂O₂.", "A metal starts with at most four neighbours here, fewer than it has in many solids, and so may react far more easily than its film. Its levels include its uptake of water, which is taken to be fast, so they aren't like for like with a nonmetal's. It can take up only the case's own few waters, which it shares with any second metal, so it may still have too few."], "members": [{"member": "InCl₂(H₂O)–NH₂", "note": "Binding first. The cluster's form has NH₃(In) and OH(In) in place of the named form's NH₂(In) and OH₂(In), since none was found that is clearly lower by ωB97M-V.", "ωB97M-V": 68.2, "PBE0-D3(BJ)": 62.9, "r²SCAN-D4": 65.9, "LC-ωPBE-D3(BJ)": 68.8, "ωB97M-V in C-PCM": 69.2}, {"member": "InCl₂(H₂O)–PH₂", "note": "Binding first.", "ωB97M-V": 59.9, "PBE0-D3(BJ)": 50.6, "r²SCAN-D4": 48.0, "LC-ωPBE-D3(BJ)": 44.9, "ωB97M-V in C-PCM": 64.9}, {"member": "InCl₂(H₂O)–AsH₂", "note": "Binding first.", "ωB97M-V": 68.0, "PBE0-D3(BJ)": 77.5, "r²SCAN-D4": 61.7, "LC-ωPBE-D3(BJ)": 59.5, "ωB97M-V in C-PCM": 65.2}, {"member": "InCl₂(H₂O)–SbH₂", "note": "Binding first.", "ωB97M-V": 100.0, "PBE0-D3(BJ)": 100.0, "r²SCAN-D4": 99.0, "LC-ωPBE-D3(BJ)": 84.6, "ωB97M-V in C-PCM": 116.3}], "agreement": {"margin": 4.0, "all methods": {"on_each_member's_sign": {"agree": 4, "disagree": 0}, "on_each_pair's_order": {"agree": 4, "disagree": 1, "too_close_to_tell": 1}}, "PBE0-D3(BJ) against ωB97M-V": {"on_each_member's_sign": {"agree": 4, "disagree": 0}, "on_each_pair's_order": {"agree": 5, "disagree": 0, "too_close_to_tell": 1}, "mean_difference": -1.28, "mean_absolute_difference_as_percent_of_the_mean_size": 8.1, "mean_absolute_difference_in_changes_between_members_as_percent_of_their_mean_size": 51.2}, "r²SCAN-D4 against ωB97M-V": {"on_each_member's_sign": {"agree": 4, "disagree": 0}, "on_each_pair's_order": {"agree": 5, "disagree": 0, "too_close_to_tell": 1}, "mean_difference": -5.37, "mean_absolute_difference_as_percent_of_the_mean_size": 7.3, "mean_absolute_difference_in_changes_between_members_as_percent_of_their_mean_size": 30.5}, "LC-ωPBE-D3(BJ) against ωB97M-V": {"on_each_member's_sign": {"agree": 4, "disagree": 0}, "on_each_pair's_order": {"agree": 5, "disagree": 0, "too_close_to_tell": 1}, "mean_difference": -9.58, "mean_absolute_difference_as_percent_of_the_mean_size": 13.3, "mean_absolute_difference_in_changes_between_members_as_percent_of_their_mean_size": 45.2}, "ωB97M-V in C-PCM against ωB97M-V": {"on_each_member's_sign": {"agree": 4, "disagree": 0}, "on_each_pair's_order": {"agree": 4, "disagree": 0, "too_close_to_tell": 2}, "mean_difference": 4.88, "mean_absolute_difference_as_percent_of_the_mean_size": 8.5, "mean_absolute_difference_in_changes_between_members_as_percent_of_their_mean_size": 50.9}}}, {"quantity": "the path's highest free energy above the separate reactants at 25 °C, in kJ/mol", "methods_and_checks": ["Each cluster is a free molecule, whose name gives the bond that breaks after a dash, or as atoms 1 and 2 of its SMILES, and one step's rate isn't a film's etch rate. The functionals' values are def2-TZVPD single points by PySCF 2.15.1, in SMD water unless another continuum is named, on B3LYP-D4's structures, which a learned potential proposed, and with B3LYP-D4's vibrations. Any CCSD(T) is Psi4 1.11's DLPNO, with MP2's correction to the basis limit and ωB97M-V's solvation. The separate reactants are the cluster alone, and the etchant with its waters, each at 1 mol/L but for water, which is pure. Every method's barrier is along the path whose top is the lowest found by ωB97M-V, though it may start from a minimum beside that path, and every method's highest free energy is on that same path, which needn't be the lowest by the other methods. These calculations missed their check against measurements. ωB97M-V's barriers are 13 kJ/mol (17%) off on average for molecules in water, and order 49 of 53 clearly different pairs rightly, but its differences are about as far off as the measured ones are large. Against films' etch rates it's 27 kJ/mol (30%) off for Si, Ge and their compounds, and 44 (54%) too low for metals' oxides. It orders only 24 of 35 clear pairs of films rightly, and wrongly makes nitride faster than silica in dilute HF, and Ge slower than Si in H₂O₂.", "A metal starts with at most four neighbours here, fewer than it has in many solids, and so may react far more easily than its film. Its levels include its uptake of water, which is taken to be fast, so they aren't like for like with a nonmetal's. It can take up only the case's own few waters, which it shares with any second metal, so it may still have too few."], "members": [{"member": "InCl₂(H₂O)–NH₂", "ωB97M-V": 11.4, "PBE0-D3(BJ)": 17.7, "r²SCAN-D4": 6.3, "LC-ωPBE-D3(BJ)": 19.2, "ωB97M-V in C-PCM": -1.8}, {"member": "InCl₂(H₂O)–PH₂", "ωB97M-V": 55.7, "PBE0-D3(BJ)": 36.1, "r²SCAN-D4": 35.3, "LC-ωPBE-D3(BJ)": 35.5, "ωB97M-V in C-PCM": 50.9}, {"member": "InCl₂(H₂O)–AsH₂", "ωB97M-V": 59.4, "PBE0-D3(BJ)": 58.2, "r²SCAN-D4": 44.6, "LC-ωPBE-D3(BJ)": 45.0, "ωB97M-V in C-PCM": 51.6}, {"member": "InCl₂(H₂O)–SbH₂", "ωB97M-V": 93.4, "PBE0-D3(BJ)": 82.8, "r²SCAN-D4": 83.9, "LC-ωPBE-D3(BJ)": 71.9, "ωB97M-V in C-PCM": 103.6}], "agreement": {"margin": 4.0, "all methods": {"on_each_member's_sign": {"agree": 3, "disagree": 0, "too_close_to_tell": 1}, "on_each_pair's_order": {"agree": 5, "disagree": 0, "too_close_to_tell": 1}}, "PBE0-D3(BJ) against ωB97M-V": {"on_each_member's_sign": {"agree": 4, "disagree": 0}, "on_each_pair's_order": {"agree": 5, "disagree": 0, "too_close_to_tell": 1}, "mean_difference": -6.28, "mean_absolute_difference_as_percent_of_the_mean_size": 17.1, "mean_absolute_difference_in_changes_between_members_as_percent_of_their_mean_size": 34.9}, "r²SCAN-D4 against ωB97M-V": {"on_each_member's_sign": {"agree": 4, "disagree": 0}, "on_each_pair's_order": {"agree": 5, "disagree": 0, "too_close_to_tell": 1}, "mean_difference": -12.5, "mean_absolute_difference_as_percent_of_the_mean_size": 22.6, "mean_absolute_difference_in_changes_between_members_as_percent_of_their_mean_size": 20.5}, "LC-ωPBE-D3(BJ) against ωB97M-V": {"on_each_member's_sign": {"agree": 4, "disagree": 0}, "on_each_pair's_order": {"agree": 5, "disagree": 0, "too_close_to_tell": 1}, "mean_difference": -12.1, "mean_absolute_difference_as_percent_of_the_mean_size": 29.1, "mean_absolute_difference_in_changes_between_members_as_percent_of_their_mean_size": 37.5}, "ωB97M-V in C-PCM against ωB97M-V": {"on_each_member's_sign": {"agree": 3, "disagree": 0, "too_close_to_tell": 1}, "on_each_pair's_order": {"agree": 5, "disagree": 0, "too_close_to_tell": 1}, "mean_difference": -3.9, "mean_absolute_difference_as_percent_of_the_mean_size": 16.4, "mean_absolute_difference_in_changes_between_members_as_percent_of_their_mean_size": 29.3}}}, {"quantity": "the free energy of the whole reaction with the neutral reagent, between separate molecules with no explicit water at 25 °C, in kJ/mol", "methods_and_checks": ["Each cluster is a free molecule, whose name gives the bond that breaks after a dash, or as atoms 1 and 2 of its SMILES, and one step's rate isn't a film's etch rate. The functionals' values are def2-TZVPD single points by PySCF 2.15.1, in SMD water unless another continuum is named, on B3LYP-D4's structures, which a learned potential proposed, and with B3LYP-D4's vibrations. Any CCSD(T) is Psi4 1.11's DLPNO, with MP2's correction to the basis limit and ωB97M-V's solvation. The separate reactants are the cluster alone, and the etchant with its waters, each at 1 mol/L but for water, which is pure.", "Against eight measured equilibria, ωB97M-V's net reactions are 28 kJ/mol (109%) too favourable for the four in which HF replaces a borate's OH, and 6 (47%) off on average for the rest."], "members": [{"member": "InCl₂(H₂O)–NH₂", "note": "The form of [NH2][In](<-[OH2])([Cl])[Cl] that is used has NH₃(In) and OH(In) in place of the named form's NH₂(In) and OH₂(In), since none was found that is clearly lower by ωB97M-V.", "ωB97M-V": 3.3, "PBE0-D3(BJ)": 4.7, "r²SCAN-D4": 4.3, "LC-ωPBE-D3(BJ)": 5.4, "CCSD(T)": 2.8, "ωB97M-V in C-PCM": 6.8}, {"member": "InCl₂(H₂O)–PH₂", "ωB97M-V": -8.6, "PBE0-D3(BJ)": 0.4, "r²SCAN-D4": -6.6, "LC-ωPBE-D3(BJ)": -14.6, "CCSD(T)": -10.7, "ωB97M-V in C-PCM": -6.9}, {"member": "InCl₂(H₂O)–AsH₂", "ωB97M-V": 10.5, "PBE0-D3(BJ)": 19.6, "r²SCAN-D4": 11.9, "LC-ωPBE-D3(BJ)": 1.4, "CCSD(T)": 8.5, "ωB97M-V in C-PCM": 9.7}, {"member": "InCl₂(H₂O)–SbH₂", "ωB97M-V": 25.7, "PBE0-D3(BJ)": 36.9, "r²SCAN-D4": 28.3, "LC-ωPBE-D3(BJ)": 16.3, "CCSD(T)": 24.3, "ωB97M-V in C-PCM": 25.0}], "agreement": {"margin": 4.0, "all methods": {"on_each_member's_sign": {"agree": 1, "disagree": 0, "too_close_to_tell": 3}, "on_each_pair's_order": {"agree": 5, "disagree": 0, "too_close_to_tell": 1}}, "PBE0-D3(BJ) against ωB97M-V": {"on_each_member's_sign": {"agree": 2, "disagree": 0, "too_close_to_tell": 2}, "on_each_pair's_order": {"agree": 6, "disagree": 0}, "mean_difference": 7.68, "mean_absolute_difference_as_percent_of_the_mean_size": 63.8, "mean_absolute_difference_in_changes_between_members_as_percent_of_their_mean_size": 26.8}, "r²SCAN-D4 against ωB97M-V": {"on_each_member's_sign": {"agree": 3, "disagree": 0, "too_close_to_tell": 1}, "on_each_pair's_order": {"agree": 6, "disagree": 0}, "mean_difference": 1.75, "mean_absolute_difference_as_percent_of_the_mean_size": 14.6, "mean_absolute_difference_in_changes_between_members_as_percent_of_their_mean_size": 4.9}, "LC-ωPBE-D3(BJ) against ωB97M-V": {"on_each_member's_sign": {"agree": 2, "disagree": 0, "too_close_to_tell": 2}, "on_each_pair's_order": {"agree": 5, "disagree": 0, "too_close_to_tell": 1}, "mean_difference": -5.6, "mean_absolute_difference_as_percent_of_the_mean_size": 55.3, "mean_absolute_difference_in_changes_between_members_as_percent_of_their_mean_size": 34.2}, "CCSD(T) against ωB97M-V": {"on_each_member's_sign": {"agree": 3, "disagree": 0, "too_close_to_tell": 1}, "on_each_pair's_order": {"agree": 6, "disagree": 0}, "mean_difference": -1.5, "mean_absolute_difference_as_percent_of_the_mean_size": 12.5, "mean_absolute_difference_in_changes_between_members_as_percent_of_their_mean_size": 4.9}, "ωB97M-V in C-PCM against ωB97M-V": {"on_each_member's_sign": {"agree": 3, "disagree": 0, "too_close_to_tell": 1}, "on_each_pair's_order": {"agree": 5, "disagree": 0, "too_close_to_tell": 1}, "mean_difference": 0.925, "mean_absolute_difference_as_percent_of_the_mean_size": 13.9, "mean_absolute_difference_in_changes_between_members_as_percent_of_their_mean_size": 13.9}}}]}